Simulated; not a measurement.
{"formula": "Co3Ti3Te2O16", "space_group": "Cm", "property": "magnetic ground state among collinear orders", "method": {"name": "r²SCAN+U (U = 2.3 eV on Co and 1.4 eV on Ti)", "program": "dft", "known_error": "On oxides and halides with a U in our tests, it told rightly whether a magnet has a net moment or is an antiferromagnet in 158 of 184, missed measured ordered moments by 0.3 μB on average, and gave an order to 10 of 11 that really have none. Its competing phases and elements may have used any of our builds. Put on one zero, their energies agreed within 0.13 meV per atom in nine of ten, but about one magnetic run in fifty ended in another state."}, "notes": ["The moments are spins alone, and a site's is that within a sphere whose radius is about 0.4 of its atom's shortest bond.", "A label such as Co1 counts that element's sites, in the structure's order.", "The values with spin–orbit coupling rest on a further run, with no atom moved and the spins started along c. All the others leave it out.", "In our tests on oxides, the gap in r²SCAN with a U missed measured ones by 0.5 eV on average, and was about as often too wide as too narrow."], "caution": "Some of these results are doubtful; see the notes after them.", "structure": {"cell": {"a": 10.445, "b": 5.867, "c": 9.116, "beta": 91.28}, "sites": [["Co", "2a", 0, 0, 0], ["Co", "4b", 0.0836, 0.2543, 0.5032], ["Ti", "2a", 0.3321, 0, 0.518], ["Ti", "4b", 0.2585, 0.2506, 0.0091], ["Te", "2a", 0.5091, 0, 0.7838], ["Te", "2a", 0.845, 0, 0.2879], ["O", "2a", 0.0074, 0, 0.39], ["O", "2a", 0.1639, 0, 0.5942], ["O", "2a", 0.1782, 0, 0.096], ["O", "2a", 0.3553, 0, 0.9067], ["O", "2a", 0.504, 0, 0.4131], ["O", "2a", 0.6452, 0, 0.6377], ["O", "2a", 0.6983, 0, 0.1471], ["O", "2a", 0.8207, 0, 0.9001], ["O", "4b", 0.0893, 0.2657, 0.8956], ["O", "4b", 0.2702, 0.2636, 0.4033], ["O", "4b", 0.4042, 0.2763, 0.1491], ["O", "4b", 0.4234, 0.2135, 0.6512]], "relaxed_in": "r²SCAN+U (U = 2.3 eV on Co and 1.4 eV on Ti)", "starting_structure": "a calculated one from the Alexandria database"}, "values": {"magnetic_order": "ferrimagnetic", "kind_of_order_is_decided_in_this_method": false, "net_moment_μB_per_formula_unit": 3.0, "magnetisation_T": 0.13, "site_moments_μB": {"Co1": 2.58, "Co2": [1.86, -1.86], "O8": 0.04, "O9": 0.03, "O10": [0.03, -0.03], "O11": 0.04, "O12": [0.04, -0.04]}, "with_spin_orbit": {"sizes_of_spin_moments_μB": {"Co": {"from": 1.85, "to": 2.58}}, "net_spin_moment_μB_per_formula_unit": 3.0}, "without_it_on_the_same_k_points": {"sizes_of_spin_moments_μB": {"Co": {"from": 1.85, "to": 2.58}}, "net_spin_moment_μB_per_formula_unit": 3.0}, "list_of_orders": [{"order": "the ground state's order (spins opposed in all of the Co2–Co2 pairs at 2.88 Å, all at 2.99 Å, half of the Co1–Co2 pairs at 4.87 Å and all of the Co2–Co2 pairs at 5.22 Å)", "energy_meV_per_magnetic_atom": -8.2}, {"order": "spins opposed in all of the Co2–Co2 pairs at 2.88 Å, all at 2.99 Å, half of the Co1–Co2 pairs at 4.87 Å and none of the Co2–Co2 pairs at 5.22 Å", "energy_meV_per_magnetic_atom": -6.0}, {"order": "spins opposed in all of the Co2–Co2 pairs at 2.88 Å, none at 2.99 Å, all of the Co1–Co2 pairs at 4.87 Å and half of the Co2–Co2 pairs at 5.22 Å", "energy_meV_per_magnetic_atom": -5.1}, {"order": "parallel spins", "energy_meV_per_magnetic_atom": 0}]}, "ground_state": {"method": "r²SCAN+U", "program": "dft", "energy_above_hull_meV_per_atom": 124}, "notes_on_the_results": {"notes": ["By their coarse meshes of k-points, the list's energies can be several meV off.", "Started from a learned potential's guess instead, DFT relaxes the crystal into another form, with space group P1 and 11.48 Å³ per atom, which is 6 meV per atom lower, and which the energy above the hull doesn't count. That form is ferrimagnetic, with moments of up to 2.57 μB within atomic spheres.", "The magnetic order is undecided, since most of the net moment is that of Co spins, alone or in chains or layers, on which the other spins' couplings largely cancel, and no order was obtained that differs only in that these alternate. The values are for the one that ends lowest. Spins are opposed in all of the Co2–Co2 pairs at 2.88 Å and in all at 2.98 Å.", "This is the lowest state found from 14 collinear starts. The list's distances and energies, per Co, are from rougher runs with fewer k-points, on the structure relaxed from parallel spins. With the two compared states relaxed and with the full k-points, this state lies 8.8 meV per Co below parallel spins. The list leaves out further states, from −3.6 up.", "The electrons with a U may settle in several states, and this is the lowest that a search found in this cell. A run that starts from free atoms' orbitals, with high parallel spins, ends instead in another insulating state. Before DFT's relaxation, which may have begun from a structure that a learned potential had relaxed, that lies 10 meV per atom above the lowest state that a search of the orbitals finds."]}}